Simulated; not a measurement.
{"formula": "CsGeVF6", "space_group": "P1", "property": "magnetic ground state among collinear orders", "method": {"name": "r²SCAN+U (U = 1 eV on V)", "program": "dft", "known_error": "On oxides and halides with a U in our tests, it told rightly whether a magnet has a net moment or is an antiferromagnet in 158 of 184, missed measured ordered moments by 0.3 μB on average, and gave an order to 10 of 11 that really have none. Its competing phases and elements may have used any of our builds. Put on one zero, their energies agreed within 0.13 meV per atom in nine of ten, but about one magnetic run in fifty ended in another state."}, "notes": ["The moments are spins alone, and a site's is that within a sphere whose radius is about 0.4 of its atom's shortest bond.", "In our tests on five chlorides and bromides, the gap in r²SCAN with a U was up to 1.5 eV too narrow. We have tested no fluoride, whose gap may be several eV too narrow."], "caution": "Some of these results are doubtful; see the notes after them.", "values": {"magnetic_order": "ferromagnetic", "kind_of_order_is_decided_in_this_method": false, "net_moment_μB_per_formula_unit": 2.0, "magnetisation_T": 0.14, "site_moments_μB": {"V": 1.45}}, "structure": {"cell": {"a": 5.711, "b": 5.831, "c": 5.658, "alpha": 88.91, "beta": 89.66, "gamma": 63.67}, "sites": [["Cs", "1a", 0, 0, 0], ["Ge", "1a", 0.3347, 0.3593, 0.4641], ["V", "1a", 0.6655, 0.6329, 0.4296], ["F", "1a", 0.022, 0.5284, 0.2721], ["F", "1a", 0.3152, 0.6854, 0.5692], ["F", "1a", 0.5182, 0.9203, 0.2261], ["F", "1a", 0.5023, 0.4469, 0.2078], ["F", "1a", 0.7703, 0.7648, 0.6725], ["F", "1a", 0.8011, 0.2961, 0.5559]], "relaxed_in": "r²SCAN+U (U = 1 eV on V)", "starting_structure": "a calculated one from the Alexandria database"}, "ground_state": {"method": "r²SCAN+U", "program": "dft", "energy_above_hull_meV_per_atom": 103}, "notes_on_the_results": {"notes": ["The lowest orders that were compared lie within 1 meV per magnetic atom of each other, so in this method the crystal would order only below about 10 K, if at all, unless other pairs of spins couple more strongly.", "The crystal's relaxation moved far from the starting structure.", "The magnetic order is undecided, since the lowest states are too close to rank with confidence. One of them has opposed spins and no net moment, and the values are for another.", "This is the lowest state found from 13 collinear starts. With the full k-points, and relaxed only where that promised a gain, the best other state, in which the share of V–V pairs that are opposed is all at 5.66 Å, all at 5.71 Å and none at 5.83 Å, lies within 0.1 meV per V of it.", "The electrons with a U may settle in several states, and this is the lowest that a search found in this cell."]}}